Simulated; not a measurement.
{"formula": "Cr3MnAl2", "space_group": "P4mm", "property": "Bader charges", "method": {"name": "r²SCAN, with Bader's analysis of the density", "program": "our DFT code", "known_error": "In our tests on over 100 crystals, our DFT code's and VASP's mean charges of an element differed by 0.01 e in the median, and by about 0.3 e at most, in perchlorates, where our DFT code's match a calculation with all the electrons."}, "notes": ["Sites are numbered by element in the order of the structure's list, and are given only where an element's atoms differ by 0.05 e or more.", "A Bader charge is not an oxidation state: in a salt it's usually smaller, and in an alloy it also counts how the atoms share the space.", "Our own script averages the atoms' charges, and gives any maximum of the density on a bond between two like atoms of a non-metal or metalloid to those atoms.", "Electrons between the atoms, as in an electride, count as an atom's unless the density has a maximum there.", "The remaining notes are on the crystal's structure and ground state.", "r²SCAN puts the magnetic metals Cr, Fe and Co too low in energy beside many of their compounds, so one that has been made can seem unstable, most of all where that element is among its competing phases.", "r²SCAN can give a metal moments that are too large, or that the real one lacks, and can choose the wrong order.", "r²SCAN's large moments on Cr made several metals' volumes over 5% too large in our tests."], "values": {"mean_charges_e": {"Cr": -0.15, "Mn": -0.36, "Al": 0.4}, "charges_of_unlike_sites_e": {"Cr1": -0.09, "Cr2": -0.19, "Cr3": -0.17, "Al1": 0.44, "Al2": 0.37}, "mean_basin_volumes_Å3": {"Cr": 14.2, "Mn": 14.8, "Al": 12.3}}, "structure": {"cell": {"a": 3.049, "c": 8.81}, "sites": [["Cr", "1a", 0, 0, 0], ["Cr", "1a", 0, 0, 0.348], ["Cr", "1b", 0.5, 0.5, 0.4979], ["Mn", "1b", 0.5, 0.5, 0.8444], ["Al", "1a", 0, 0, 0.6728], ["Al", "1b", 0.5, 0.5, 0.1743]], "relaxed_in": "r²SCAN", "starting_structure": "a calculated one from the Materials Project"}, "ground_state": {"method": "r²SCAN", "program": "our DFT code", "energy_above_hull_meV_per_atom": 49, "magnetic_order": "ferrimagnetic"}, "run_times": {"this_property": ["Our DFT code, r²SCAN single point with Bader charges (6 atoms, 1,024 k-points, spin-polarised): 66 s on 4 vCPUs (AMD EPYC)."]}}